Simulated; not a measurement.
{"formula": "LaMg4Ga2", "space_group": "P4_2/mnm", "property": "optical response and colour of a metal", "method": {"name": "r²SCAN", "program": "dft", "known_error": "In our tests on 21 metals, its reflectance near 633 nm missed the measured one by 4 percentage points in the median, but by 19 to 28 in copper, TiN and AuAl₂, and in an earlier test by 38 in VN."}, "notes": ["The spectrum is that of independent particles, without local fields or spin–orbit coupling. The free electrons' damping isn't calculated, but taken as 0.1 eV. The transitions between bands are smeared by 0.1 eV, and their lifetimes, which would smooth peaks and dips, are left out.", "A reflectance is a flat surface's at normal incidence, and the colour is that of its mirror reflection in daylight. They and ε are means over polarisations. The film is free-standing and has that mean ε, and the sunlight is AM1.5G. The sphere is far smaller than the wavelength, and a value for a range is a mean over photon energy.", "r²SCAN misplaces the f levels of La, so the transitions from or to them are unreliable.", "The lowest plasmon is taken as the first energy at which ε₁ rises through zero with an ε₂ under 2, or under 5 if that zero is sharp. The strongest peak of energy loss can lie far higher. Over 8 eV ε₁ often grazes zero, so the plasmon can be many eV wide, and another zero could have counted. Its energy hasn't been tested against measurement."], "caution": "The crystal's structure or ground state is in some doubt; see the notes after the results.", "structure": {"cell": {"a": 8.482, "c": 4.433}, "sites": [["La", "2a", 0, 0, 0], ["Mg", "8i", 0.1646, 0.5919, 0], ["Ga", "4f", 0.2916, 0.2916, 0]], "relaxed_in": "r²SCAN", "starting_structure": "a calculated one from the Alexandria database"}, "values": {"unscreened_plasma_energy_of_free_electrons_eV": 3.67, "polarisation_of_plasmon_and_onset": "none, as they are those of the mean ε", "lowest_plasmon_eV": 12.09, "interband_onset_eV": null, "reflectance_percent": {"450 nm": 61, "550 nm": 63, "633 nm": 67, "650 nm": 67}, "permittivity_at_633_nm": {"ε1": -11, "ε2": 23}, "interband_ε2": {"0.5 eV": 64, "0.75 eV": 38, "1 eV": 36, "1.25 eV": 36, "1.5 eV": 36, "2 eV": 22, "3 eV": 11, "5 eV": 4.2}, "plasmonic_quality_−ε1/ε2_at_633_nm": 0.49, "colour_CIELAB": {"L*": 84, "a*": 1, "b*": 2, "C*": 3}, "sunlight_absorbed_by_an_opaque_piece_percent": 36, "daylight_through_a_10_nm_film_percent": 22, "width_of_hyperbolic_range_eV": 0.0, "absorption_of_a_small_sphere_in_water_um2_per_um3": {"400 to 700 nm": 16, "700 to 1350 nm": 4.0}, "mean_interband_ε2_from_800_to_2500_nm": 39}, "ground_state": {"method": "r²SCAN", "program": "dft", "energy_above_hull_meV_per_atom": 37, "magnetic_order": "none"}, "notes_on_the_results": {"notes": ["The mean ε₁ first rises through zero at 1.10 eV, but with an ε₂ of 35 that is too damped to count as a plasmon. The lowest zero that is sharp, or has little loss, is the plasmon at 12.09 eV.", "The mean ε₂ of the transitions between bands is already over 1 at 0.3 eV, the lowest energy that is looked at, so no onset is given. A clear window, in which it stays under 1 just above the plasmon, is looked for only where the plasmon lies under 5 eV.", "The absorption of a small sphere of it in water has no strong, clear peak between 0.5 and 5 eV, but rises to 109 μm² per μm³ by 5 eV. The sphere's plasmon needs ε₁ near −3.5 and a small ε₂.", "From 0.99 eV to 1.15 eV, ε₁ is negative for one polarisation and positive for another, and that is the widest of several such stretches. But to count as hyperbolic it has to be larger in size than ε₂ in both, and no such range is 0.05 eV wide. Within that stretch it comes nearest at 1.12 eV, where ε is 2.0 + 37i across c and −1.9 + 30i along c.", "The remaining notes are on the crystal's structure and ground state.", "Another structure of this formula, one from Alexandria in space group Cmmm, lies 31 meV per atom below the crystal."]}, "run_times": {"this_property": ["r²SCAN single point with independent-particle optics (14 atoms, 180 k-points, 45-point k-mesh for the optics, 194 bands, k·p interpolation between the k-points): 92 s on 4 vCPUs (AMD EPYC)."]}}